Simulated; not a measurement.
{"film": "Ru", "face": "Ru(10-11)", "precursor": "RuCp2", "co_reactants": ["H2"], "abbreviations": {"CpH": "cyclopentadiene, C5H6", "Cp": "cyclopentadienyl, C5H5"}, "about": "A calculated cycle of thermal atomic layer deposition (ALD), in growth on one face of the film itself, so it says nothing of nucleation on another material. Its values are calculated, and use a measurement only where they say so. The precursor and the process may never have been tried, and volatility wasn't calculated. * marks an adsorbed species, (g) a gas and (s) a solid. Formulas show which atoms are joined, and no multiple bonds.", "caveat": "In rev-vdW-DF2's tests of this slab with Cl, CO and an adatom, a finer k-mesh than the energies' moved an energy of adsorption by up to 0.02 eV (1.0%), a wider cell (where the site was the same) by 0.008 eV (0.4%), and more held layers by 0.09 eV (4.8%), where the percentages are of those energies' mean size.", "series": ["Thermal ALD on Ru(10-11) with H2, in which the metal's precursor changes", "Thermal ALD on Ru(10-11) from RuCp2, in which the co-reactant changes", "Thermal ALD from RuCp2 and H2, in which the film or its face changes"], "conditions": "RuCp2 at 10 Pa for 2 s, then H2 at 100 Pa for 10 s, each followed by 5 s in vacuum.", "method": {"slab": "The slab was cut from the crystal at rev-vdW-DF2's lattice (a = 2.711, c = 4.276 Å), and is 6.5 Å thick, with its lowest 50% of atoms held. In rev-vdW-DF2 its surface energy is 10% above that of the lowest face that was tried, (0001).", "dft": "Plane-wave PAW DFT in our DFT code. Each adsorbed fragment and each step was calculated alone on a slab about 11 to 14 Å wide. Learned potentials proposed poses and paths, and rev-vdW-DF2 gave the structures and the adsorbates' harmonic vibrations. r²SCAN+rVV10, optB88-vdW and RPBE are single points on those. optB88-vdW is close kin to rev-vdW-DF2, so their agreement shows little. RPBE has no dispersion, and can leave a molecule unbound on those structures, which acts as a false barrier to its landing, so its kinetics means little for bulky precursors.", "network": "The steps were listed by rule: the loss of each ligand, the scissions of small fragments, chosen transfers of H and of ligands, and the ways to volatile products. A step outside that list may be faster. A metal complex or silane that any of our cycles doses is taken only in the pose in which it lands, even where a step makes it on the face. Some have a form that is lower by 0.2 to about 2 eV, so such a step can be far too slow. A larger ligand breaks down only by the one or two routes that a rough search with the learned potential PET-MAD found easiest, and takes H in one order. That choice matters: for one Ru precursor, adding other cycles' carbon fragments cut the growth 7 to 600 times, and the precursor's own deposition thousands of times.", "rates": "Harmonic transition-state theory, on the adsorbates' own modes less a saddle's lowest, with those under 50 cm⁻¹ raised to that, and ideal gases with their full entropy. There's no tunnelling, and equivalent paths count once. Diffusion and a molecule's landing in its adsorbed state are assumed to have no barrier. An atom joins or leaves a solid, with no barrier, as a bare adatom. On a flat face a lone one usually lies well above the solid, so the last ligand may leave more easily at a real step or island. A metal atom can also do so with one of the face's O, as at a kink, and in a further run with one halogen. Either can give etching, which may or may not be real. Where DFT's layers of a compound film's own elements, or of Al or Zn, gather into islands, atoms also pass straight between those and the solids, which can speed etching as well as growth, though a step's values are a lone adatom's. Other atoms first have to leave theirs.", "simulation": "Our own mean-field rate equations, with 15 sites a nm² and nothing fitted to measurements, ran from the clean face for up to 100 cycles. Residues can go on building up for thousands, so even a growth that isn't marked as still changing may later fall, or stop. By-products never return, one with a metal, Si or B but no C or H leaves no faster than its vapour pressure in that functional allows (where it isn't also a reactant, and the calculated solids and 100 Pa of O2 can make it up; RPBE's is often many powers of ten above the others', and can give false etching), and the face keeps its structure. In a cycle, residues stay on top and block the face, and a solid that their chemical potentials favour is only noted. The precursor was also run by itself, on the steps that all its cycles on this face share, and once more with its metal's carbides, nitrides, oxides and phosphides free to grow and one atomic layer of the film within reach. Any carbon of its own can also become graphite, with no barrier, in a third such run, and in no other. In those three its own O, and its N except on a nitride, are crowded as its other fragments are. No other solid has a surface of its own, so the model can miss the growth of an oxide that ends a real window. The cycles ended sooner only where they repeated exactly, or were very slow to integrate. Any others are marked as still changing if their deposit varied by over 5% plus 0.005 atoms a nm² in the last 30, unless they swing. A swing's mean can depend on the time steps. Bare foreign adatoms that are under 1e-20 a site name no solid, unless the face also holds islands of them, or bare carbon chains.", "crowding": "A fragment's binding weakens as in DFT's layers of it, or of one with the same two or more atoms other than H, and steeply beyond the densest, which a small cell can make too sharp for a large ligand. Any other, and NH3, is raised by the layer's spreading pressure times its van der Waals footprint, and if it's volatile by at most its binding. Any attraction in DFT's layers is left out, unless single atoms gather into islands. A gas with a calculated vapour pressure counts as volatile above 1e-4 Pa, a sharp switch that can itself start or stop the growth. Only this cycle's own layers lend their curves, so another cycle on this face may crowd the same fragment differently. A molecule that may lie on top of the layer takes almost no room, so one that evaporates slowly can pile up past a layer. A metal complex's saddle is raised as its reactants are, and any other by the mean of its two sides. There are no hydrogen bonds between unlike species, so NH3 and H2O are hindered too much. In 5678 of our rev-vdW-DF2 calculations of a fragment or a saddle in a layer of another, made after this rule was chosen, the mean rise was 0.52 eV, and 0.80 eV by this rule, whose mean error was 0.50 eV (77% of the rises' mean size). 40% of those layers were of O, CO, Cl or F, and 75% on pure metals. A full layer can jam, since a step's products need their whole size in it, which can give a false lack of growth. Growth can be very sensitive to those sizes: making one residue 7% smaller cut one cycle's a hundredfold, and giving fragments that differ only in H their own sizes, in place of one, moved some onsets by over 200 K, in several functionals alike. The model also assumes that H crowds only H, that bare metal atoms crowd only each other, that a co-reactant's own O, N, halogen, Si, B, Al or Zn species crowd only each other (but for O beside a halide or oxide precursor), and that all the rest crowd each other. In DFT's layers those groups do crowd each other. The assumption stands in for a real layer's defects and for reactions on top of it, so the groups' amounts can add up to more than a real face holds. One further run has a single group. Where a layer was calculated in two cells, and its lone fragment binds more strongly in the wider one than in the narrower, that gain is left out, as is any smaller repulsion."}, "checks_against_measurements": ["This model missed our pass mark against published processes (70% of each outcome right, and temperatures within 50 K, better than guessing their median and 75% in order). So did an earlier version, whose cases guided its changes. It ran at its own doses, on flat faces, and is fitted to no case, but wasn't built blind to any. Growth counted, self-limited or not, at any temperature that the paper tried, unless one foreign solid stayed favoured. The figures are rev-vdW-DF2's. Its new cases are too few for a pass. Of 6 processes that grew the metal, it grew it in 3, but all of those are just old cases with one more dose. In 6 that grew an oxide or a nitride, it grew no metal, but nothing else either. For 7 precursors, its temperatures of decomposition were a mean 219 K from the published ones (42% of the absolute temperature; +162 K with its sign), or 120 K (23%; +40 K) if their carbon can become graphite, against 85 K for guessing their median. Many of the published ones are only upper bounds, and one is disputed. On the old cases, which are no test of the changes, it grew the metal in 19 of the 24 that did (RPBE in 4, and rev-vdW-DF2 in 2 if every adsorbate crowds every other), and wrongly in 3 of the 11 that didn't. It was off by 78 K (16%; +58 K) in 18 lowest reported temperatures of growth, against 47 K for guessing, and by 267 K (50%; +255 K) in 8 of decomposition, or 126 K (24%; +37 K) with graphite, against 86 K. Temperatures outside 50 to 650 °C count as those ends, and without graphite 9 of the 15 precursors didn't decompose below 650 °C. Most of the processes that grew the metal burn the ligands of Ru, Rh or Ir, and none confirms the model's growth from a chloride, or of a silicide or an aluminide.", "The model also missed our pass mark on published processes for Co, Cu, Ni, Pt, W and four nitrides, with no silicide or aluminide among them. They were listed beforehand, but the model was then changed after runs on closely related cycles, and a few weren't calculated. In rev-vdW-DF2 it grew the metal in 13 of 15 that did (7 if every adsorbate crowds every other, and 4 in RPBE), though two of those were only a Cu precursor's own decomposition. The count stayed at 13 until more of nitrogen's steps were added, which made it 14, but that came after these results had been seen, so the gain is no test. It grew the metal in just 2 of 12 more that had been set aside as poorer tests. It grew a conducting nitride in 2 of 10 that did, and only from 450 °C. Of 28 that gave an oxide, another nitride or nothing, it wrongly grew the conductor in 11 (4 with that crowding), and nothing in 14. With O₂ or O₃ as the only co-reactant, all 12 processes of Co, Cu, Ni and W really gave oxides, but it gave the metal in 7. It was off by a mean 122 K (23% of the absolute temperature; +89 K with its sign) in 11 lowest reported temperatures of growth, most of all on the nitrides, against 79 K for guessing their median. In 11 temperatures of decomposition, many only bounds and none on Cu or Ni, it was off by 264 K (51%; +264 K), or 135 K (26%; +84 K) with graphite, against 66 K. Those figures count as 650 °C the 2 that didn't grow below that, and the 7 that didn't decompose (1 with graphite).", "Against the tabulated enthalpies of 26 whole reactions of 12 precursors (halides, carbonyls and RuO₄), for each molecule of precursor, the mean absolute error was 1.57 eV (47% of the mean size) in rev-vdW-DF2, 1.59 (47%) in r²SCAN+rVV10, 1.94 (57%) in optB88-vdW and 1.76 (52%) in RPBE. Every one was too far uphill in every method, so the methods' spread doesn't show this error. VASP repeated three of them in all but RPBE, and was a further 0.05 to 0.36 eV uphill (2% to 13% of the error). In rev-vdW-DF2, 93 differences between them of over 0.3 eV (5.1 on average) were 15% off, and 95% had the right sign. So rev-vdW-DF2 missed our pass mark (0.5 eV and 15%). For 3 that burn two precursors' ligands, the mean absolute error was 5.53 eV (8.9% of the mean size) in rev-vdW-DF2, 4.46 (7.1%) in r²SCAN+rVV10, 5.67 (9.1%) in optB88-vdW and 4.88 (7.8%) in RPBE. So rev-vdW-DF2 missed our pass mark (the same).", "Against 15 barriers of small molecules on Ru, Rh, Ir and NiAl, derived from measurements (three are those of functionals that match molecular beams, one of them RPBE), the mean absolute error was 0.41 eV (46% of the mean size) in rev-vdW-DF2, 0.50 (55%) in r²SCAN+rVV10, 0.35 (39%) in optB88-vdW and 0.16 (18%) in RPBE. On average rev-vdW-DF2 put the 7 from the gas 0.56 eV (77%) too low, the 5 splittings on the surface 0.29 eV (31%) too low and the 3 recombinations 0.28 eV (22%) too high. In rev-vdW-DF2, 29 differences between them of over 0.2 eV (0.87 on average) were 58% off, and 86% had the right sign. So rev-vdW-DF2 missed our pass mark (0.2 eV and 25%, with differences under 50% off and 85% right in sign). RPBE met it. Trends between faces are barely tested. No measured case had a halogen, a precursor or a large ligand, or was on Mo or a silicide.", "Against 9 binding energies of H, O and small molecules on Ru, Rh and Ir, derived from measurements, the mean absolute error was 0.33 eV (29% of the mean size) in rev-vdW-DF2, 0.49 (43%) in r²SCAN+rVV10, 0.33 (29%) in optB88-vdW and 0.29 (25%) in RPBE. In rev-vdW-DF2, all of them were too strong. RPBE's error is mostly that of NH₃ and two alkanes, which it binds too weakly or not at all. In rev-vdW-DF2, 7 differences between them of over 0.2 eV (0.61 on average) were 25% off, and 100% had the right sign. So rev-vdW-DF2 missed our pass mark (0.2 eV and 25%, with differences under 50% off and 85% right in sign). Trends between faces are barely tested. No measured case had a halogen, a precursor or a large ligand, or was on Mo or a compound."], "this_network": {"fragments": 50, "steps": {"with a saddle": 62, "with an estimated top": 3}, "layers": 8}, "how_steps_are_given": "Each functional's list is the reaction energy and the barrier (electronic, in eV), and log10 of the rate constant per second at 200, 300 and 400 °C. All are for the bare face, and count from reactants that lie apart, so crowding changes them. A rate is the constant times each reactant's coverage, and a landing's is for one site at its dose's pressure. The bonds and the prefactor are rev-vdW-DF2's, and the prefactor goes with the electronic barrier at 300 °C. The lists of fastest steps rank only scissions, chosen transfers and desorption, and not additions or most other reverse steps, which may be faster.", "cycle": {"simulation": "rev-vdW-DF2's at 650 °C", "outcome": "self-limited growth, with solid C favoured", "its last cycle's balance for each Ru atom, to two figures, without traces but with side reactions, which an endless supply of gas can make huge": "RuCp2(g) + 1.5 H2(g) → Ru(s) + 0.8 C2H4(g) + 4 C2H2(g) + 0.057 CH3(g) + 0.45 CH4(g)", "route": "One closed route along that cycle's net flows, for one unit of Ru. Others run beside it, so its net reaction needn't be the balance. On balance this route takes up no H2.", "net": {"reaction": "RuCp2(g) → Ru(s) + 5 C2H2(g)", "electronic energy, and free energy at 200, 300 and 400 °C with each gas at 1 bar, in eV": {"rev-vdW-DF2": [10.57, 6.75, 6.04, 5.32], "r²SCAN+rVV10": [11.21, 7.38, 6.67, 5.96], "optB88-vdW": [10.19, 6.36, 5.65, 4.94], "RPBE": [9.71, 5.88, 5.17, 4.46]}, "agreement": "The functionals agree on the sign at 300 °C, where they differ by up to 1.50 eV, or 25% of its mean size.", "by_other_methods": {"about": "Enthalpy at 298 K, partly from measurement. The gases and the solid's free atoms are in each method, in Gaussians, with rev-vdW-DF2's vibrations. The atoms condense by their elements' measured enthalpies of sublimation (CRC Handbook, 2000), and a compound forms from its elements in rev-vdW-DF2. It has no spin–orbit coupling, whose lowering of a heavy atom would put deposition further downhill. No rate or simulation uses it. Against the tabulated enthalpies of 12 reductions of gaseous halides and oxides by H₂, the mean absolute error was 0.46 eV (20% of the mean size) in ωB97M-V, 0.55 (23%) in ωB97M(2) and 0.35 (15%) in CCSD(T). So ωB97M-V missed our pass mark (0.5 eV and 15%). On the 26 reactions by which the slabs' methods were checked, the mean absolute error was 0.72 eV (21% of the mean size) in ωB97M-V, 0.85 (25%) in ωB97M(2) and 0.32 (9.4%) in CCSD(T). On the 3 that burn ligands, the mean absolute error was 1.68 eV (2.7% of the mean size) in ωB97M-V, 1.68 (2.7%) in ωB97M(2) and 0.32 (2.1%) in CCSD(T) (on the 1 that gave a value). No scored case had Rh or Ir.", "enthalpy_at_25_°C_eV": {"CCSD(T)": 9.6, "ωB97M-V": 9.63, "ωB97M(2)": 10.21}}}, "doses": [{"dose": "RuCp2", "sum": "RuCp2(g) → Ru(s) + 5 C2H2(g)", "steps": [{"step": "RuCp2(g) → RuCp2*", "rev-vdW-DF2": [-1.32, 0.0, 3.7, 3.7, 3.6], "r²SCAN+rVV10": [-1.63, 0.0, 3.7, 3.7, 3.6], "optB88-vdW": [-1.25, 0.0, 3.7, 3.7, 3.6], "RPBE": [0.31, 0.31, -3.1, -2.4, -1.9]}, {"step": "RuCp2* → Ru(cyclo[CCHCHCHCH])(Cp)* + H*", "rev-vdW-DF2": [-3.0, 0.38, 10.4, 10.9, 11.2], "r²SCAN+rVV10": [-3.18, 0.38, 10.5, 10.9, 11.2], "optB88-vdW": [-2.92, 0.46, 9.6, 10.2, 10.6], "RPBE": [-2.24, 0.53, 8.9, 9.6, 10.1], "bonds_at_the_saddle": "C–H 1.55 Å", "log10_prefactor": 14.2}, {"step": "Ru(cyclo[CCHCHCHCH])(Cp)* → Ru(Cp)* + cyclo[CCHCHCHCH]*", "rev-vdW-DF2": [-0.05, 0.61, 7.0, 8.0, 8.7], "r²SCAN+rVV10": [-0.06, 0.65, 6.6, 7.7, 8.4], "optB88-vdW": [-0.01, 0.65, 6.5, 7.6, 8.4], "RPBE": [-0.11, 0.68, 6.2, 7.4, 8.2], "bonds_at_the_saddle": "Ru–C 2.63 Å", "log10_prefactor": 13.3}, {"step": "Ru(Cp)* → Ru(cyclo[CCHCHCHCH])* + H*", "rev-vdW-DF2": [-0.16, 0.92, 4.1, 5.6, 6.6], "r²SCAN+rVV10": [-0.26, 0.95, 3.8, 5.3, 6.4], "optB88-vdW": [0.01, 1.02, 3.1, 4.7, 5.9], "RPBE": [0.53, 1.24, 0.7, 2.8, 4.2], "bonds_at_the_saddle": "C–H 1.49 Å", "log10_prefactor": 13.7}, {"step": "Ru(cyclo[CCHCHCHCH])* → Ru* + cyclo[CCHCHCHCH]*", "rev-vdW-DF2": [-0.04, 0.66, 6.5, 7.7, 8.6], "r²SCAN+rVV10": [-0.01, 5.6, 7.0, 7.9], "optB88-vdW": [0.01, 0.66, 6.5, 7.7, 8.5], "RPBE": [0.01, 0.68, 6.3, 7.6, 8.4], "bonds_at_the_saddle": "Ru–C 2.60 Å", "log10_prefactor": 13.5}, {"step": "cyclo[CCHCHCHCH]* → CHCHCHCCH*", "times": "2", "rev-vdW-DF2": [-0.46, 0.46, 8.4, 9.3, 9.8], "r²SCAN+rVV10": [-0.54, 0.48, 8.2, 9.1, 9.7], "optB88-vdW": [-0.4, 0.49, 8.1, 9.0, 9.6], "RPBE": [-0.42, 0.47, 8.4, 9.2, 9.8], "bonds_at_the_saddle": "C–C 1.89 Å", "log10_prefactor": 13.3}, {"step": "CHCHCHCCH* → CHCCHCHC* + H*", "times": "2", "rev-vdW-DF2": [-0.4, 0.37, 10.4, 10.9, 11.3], "r²SCAN+rVV10": [-0.46, 0.38, 10.2, 10.8, 11.2], "optB88-vdW": [-0.36, 0.38, 10.2, 10.8, 11.2], "RPBE": [-0.41, 0.36, 10.4, 11.0, 11.4], "bonds_at_the_saddle": "C–H 1.61 Å", "log10_prefactor": 14.2}, {"step": "CHCCHCHC* → CCHCHC* + CH*", "times": "2", "rev-vdW-DF2": [-1.01, 0.57, 7.2, 8.2, 9.0], "r²SCAN+rVV10": [-1.15, 0.56, 7.3, 8.3, 9.0], "optB88-vdW": [-0.9, 0.65, 6.3, 7.5, 8.3], "RPBE": [-0.92, 0.62, 6.7, 7.8, 8.5], "bonds_at_the_saddle": "C–C 1.89 Å", "log10_prefactor": 13.2}, {"step": "CCHCHC* → 2 CHC*", "times": "2", "rev-vdW-DF2": [0.2, 1.47, -1.1, 1.5, 3.4], "r²SCAN+rVV10": [0.11, 1.52, -1.6, 1.1, 3.0], "optB88-vdW": [0.28, 1.5, -1.4, 1.2, 3.1], "RPBE": [0.21, 1.53, -1.7, 1.0, 2.9], "bonds_at_the_saddle": "C–C 2.02 Å", "log10_prefactor": 14.5}, {"step": "CH* → C* + H*", "rev-vdW-DF2": [-0.12, 0.9, 5.1, 6.6, 7.6], "r²SCAN+rVV10": [-0.23, 0.88, 5.3, 6.8, 7.8], "optB88-vdW": [-0.03, 1.01, 4.0, 5.7, 6.8], "RPBE": [-0.03, 0.97, 4.4, 6.0, 7.1], "bonds_at_the_saddle": "C–H 1.47 Å", "log10_prefactor": 14.5}, {"step": "CH* + C* → CHC*", "rev-vdW-DF2": [1.05, 1.58, -3.8, -0.8, 1.3], "r²SCAN+rVV10": [1.2, 1.72, -5.2, -2.0, 0.2], "optB88-vdW": [0.97, 1.55, -3.5, -0.6, 1.4], "RPBE": [0.96, 1.52, -3.1, -0.3, 1.7], "bonds_at_the_saddle": "C–C 1.92 Å", "log10_prefactor": 13.1}, {"step": "CHC* + H* → C2H2*", "times": "5", "rev-vdW-DF2": [0.27, 0.83, 4.2, 5.8, 6.9], "r²SCAN+rVV10": [0.35, 0.93, 3.2, 5.0, 6.2], "optB88-vdW": [0.2, 0.78, 4.8, 6.3, 7.3], "RPBE": [0.2, 0.81, 4.5, 6.0, 7.1], "bonds_at_the_saddle": "C–H 1.49 Å", "log10_prefactor": 13.1}, {"step": "C2H2* → C2H2(g)", "times": "5", "rev-vdW-DF2": [3.41, 3.41, -19.1, -12.9, -8.5], "r²SCAN+rVV10": [3.71, 3.71, -22.4, -15.6, -10.8], "optB88-vdW": [3.18, 3.18, -16.7, -10.9, -6.8], "RPBE": [2.61, 2.61, -10.7, -5.9, -2.6], "log10_prefactor": 17.1}, {"step": "Ru* → Ru(s)", "reaction_energy_eV": {"rev-vdW-DF2": -0.82, "r²SCAN+rVV10": -0.86, "optB88-vdW": -0.75, "RPBE": -0.7}}]}]}, "competing_reactions": {"fastest_steps_of_each_reactant_and_ligand": {"RuCp2*": [{"step": "RuCp2* → Ru(cyclo[CCHCHCHCH])(Cp)* + H*", "values": "as above"}, {"step": "RuCp2* → RuCp2(g)", "rev-vdW-DF2": [1.32, 1.32, 2.4, 4.8, 6.4], "r²SCAN+rVV10": [1.63, 1.63, -0.9, 2.1, 4.1], "optB88-vdW": [1.25, 1.25, 3.2, 5.4, 7.0], "RPBE": [-0.31, 0.0, 13.0, 13.1, 13.1], "log10_prefactor": 16.4}, {"step": "RuCp2* → Ru(Cp)* + (Cp)*", "rev-vdW-DF2": [-3.06, 1.25, 0.1, 2.3, 3.9], "r²SCAN+rVV10": [-3.21, 1.27, -0.1, 2.1, 3.7], "optB88-vdW": [-2.98, 1.22, 0.4, 2.5, 4.1], "RPBE": [-2.39, 1.23, 0.3, 2.5, 4.0], "bonds_at_the_saddle": "Ru–C 2.27 Å", "log10_prefactor": 13.3}], "H2*": [{"step": "H2* → 2 H*", "rev-vdW-DF2": [-0.81, 0.03, 13.0, 13.1, 13.1], "r²SCAN+rVV10": [-0.92, 0.02, 13.0, 13.1, 13.1], "optB88-vdW": [0.05, 12.9, 12.9, 12.9], "RPBE": [0.04, 13.0, 13.0, 13.0], "bonds_at_the_saddle": "H–H 1.07 Å", "log10_prefactor": 13.3}, {"step": "H2* → H2(g)", "rev-vdW-DF2": [0.53, 0.53, 9.0, 9.9, 10.5], "r²SCAN+rVV10": [0.68, 0.68, 7.4, 8.6, 9.4], "optB88-vdW": [0.47, 0.47, 9.6, 10.4, 10.9], "RPBE": [0.32, 0.32, 11.3, 11.8, 12.1], "log10_prefactor": 14.6}], "(Cp)*": [{"step": "(Cp)* → cyclo[CCHCHCHCH]* + H*", "rev-vdW-DF2": [0.01, 0.65, 7.5, 8.5, 9.2], "r²SCAN+rVV10": [-0.04, 0.68, 7.2, 8.2, 9.0], "optB88-vdW": [0.06, 0.69, 7.1, 8.1, 8.9], "RPBE": [0.04, 0.68, 7.2, 8.2, 9.0], "bonds_at_the_saddle": "C–H 1.65 Å", "log10_prefactor": 14.2}, {"step": "(Cp)* → CHCHCHCHCH*", "rev-vdW-DF2": [-0.06, 0.56, 7.4, 8.4, 9.1], "r²SCAN+rVV10": [-0.18, 0.58, 7.2, 8.2, 8.9], "optB88-vdW": [0.01, 0.6, 7.0, 8.1, 8.8], "RPBE": [-0.07, 0.58, 7.2, 8.2, 9.0], "bonds_at_the_saddle": "C–C 1.94 Å", "log10_prefactor": 13.3}]}, "the_precursor_alone": {"about": "One dose and purge of the precursor on the clean face at 400 °C, in rev-vdW-DF2's simulation.", "gases_given_off_less_taken_up_per_nm2": {"H2(g)": 4.5, "RuCp2(g)": -1.8}, "left_on_each_nm2": {"CCHCHC*": 4.4, "C2*": 0.072}, "one_of_its_routes": "RuCp2(g) → Ru(s) + 5/2 CCHCHC* + 5/2 H2(g)", "steps": [{"step": "RuCp2(g) → RuCp2*", "values": "as above"}, {"step": "RuCp2* → Ru(cyclo[CCHCHCHCH])(Cp)* + H*", "values": "as above"}, {"step": "Ru(cyclo[CCHCHCHCH])(Cp)* → Ru(Cp)* + cyclo[CCHCHCHCH]*", "values": "as above"}, {"step": "Ru(Cp)* → Ru* + (Cp)*", "note": "Its top is the highest of several saddles.", "rev-vdW-DF2": [-0.21, 4.6, 5.9, 6.8], "r²SCAN+rVV10": [-0.23, 4.7, 5.9, 6.8], "optB88-vdW": [-0.03, 0.83, 3.7, 5.1, 6.1], "RPBE": [0.5, 1.37, -2.0, 0.4, 2.1], "bonds_at_the_saddle": "Ru–C 2.92 Å", "log10_prefactor": 12.4}, {"step": "(Cp)* → cyclo[CCHCHCHCH]* + H*", "values": "as above"}, {"step": "cyclo[CCHCHCHCH]* → CHCHCHCCH*", "times": "2", "values": "as above"}, {"step": "CHCHCHCCH* → CHCCHCHC* + H*", "times": "2", "values": "as above"}, {"step": "CHCCHCHC* → CCHCHC* + CH*", "times": "2", "values": "as above"}, {"step": "CH* → C* + H*", "values": "as above"}, {"step": "CH* + C* → CHC*", "values": "as above"}, {"step": "2 CHC* → CCHCHC*", "times": "1/2", "rev-vdW-DF2": [-0.2, 1.27, -0.8, 1.6, 3.3], "r²SCAN+rVV10": [-0.11, 1.41, -2.3, 0.4, 2.2], "optB88-vdW": [-0.28, 1.22, -0.3, 2.0, 3.6], "RPBE": [-0.21, 1.32, -1.3, 1.1, 2.9], "bonds_at_the_saddle": "C–C 2.02 Å", "log10_prefactor": 12.8}, {"step": "2 H* → H2*, with no saddle by assumption", "times": "5/2", "note": "Many starts of H2* fell apart as they relaxed on the learned potential PET-MAD, so the simulation lets it split and rejoin with no saddle, beside any path that has one. DFT didn't test that.", "reaction_energy_eV": {"rev-vdW-DF2": 0.81, "r²SCAN+rVV10": 0.92}}, {"step": "H2* → H2(g)", "times": "5/2", "values": "as above"}, {"step": "Ru* → Ru(s)", "values": "as above"}]}, "by_thermodynamics": {"about": "Each reactant's most favourable overall reaction by itself or with the film, whatever its rate, among the calculated solids and this network's gases, by rev-vdW-DF2's free energy at 300 °C.", "RuCp2": {"reaction": "RuCp2(g) → Ru(s) + 15/2 C(s) + 5/2 CH4(g)", "electronic energy, and free energy at 200, 300 and 400 °C with each gas at 1 bar, in eV": {"rev-vdW-DF2": [-4.56, -5.42, -5.58, -5.74], "r²SCAN+rVV10": [-4.64, -5.5, -5.66, -5.82], "optB88-vdW": [-4.73, -5.59, -5.76, -5.91], "RPBE": [-3.37, -4.23, -4.39, -4.54]}, "agreement": "The functionals agree on the sign at 300 °C, where they differ by up to 1.37 eV, or 26% of its mean size."}, "H2": "none"}, "decomposition_in_the_gas": {"method": "Single points in Gaussian bases in our DFT code, on PBE0-D3(BJ) structures, for the single steps that a search with the learned potential OrbMol-v2 found likeliest. Saddles have transition-state theory's rates, and bonds that break without one a ceiling, from rejoining at every collision. The rates are for 10 Pa of the vapour in 100 Pa of N2, and are forward ones alone, so less is lost where the products rejoin. Surfaces, chains and routes of several steps aren't counted, and can be far faster. Against 5 measured rates of silanes' and aluminium alkyls' eliminations at high pressure, the rates were off by a mean factor of 18.1 in ωB97M-V, 19.8 in PBE0-D3(BJ) and 86.0 in r²SCAN-D4. As free-energy barriers, in ωB97M-V, 8 differences between them of over 0.2 eV (0.68 on average) were 29% off, and 100% had the right sign. So ωB97M-V missed our pass mark (tenfold, with differences under 50% off and 85% right in sign). No transition metal's rate was checked, nor the slowing at low pressure. These rates aren't in the simulation.", "RuCp2": {"fastest_at_400_°C": "RuCp2 → Ru(cyclo[CCHCHCHCH])Cp + H", "log10 of a ceiling on the calculated channels' forward rate per second at 200, 300 and 400 °C": {"ωB97M-V": [-35.8, -26.4, -19.7], "PBE0-D3(BJ)": [-33.4, -24.4, -18.0], "r²SCAN-D4": [-32.1, -23.3, -17.1], "ωB97M(2)": [-35.1, -25.8, -19.2], "CCSD(T)": [-34.8, -25.5, -19.0]}}, "H2": {"fastest_at_400_°C": "H2 → 2 H", "log10 of a ceiling on the calculated channels' forward rate per second at 200, 300 and 400 °C": {"ωB97M-V": [-39.8, -31.6, -25.8], "PBE0-D3(BJ)": [-38.0, -30.1, -24.5], "r²SCAN-D4": [-39.4, -31.3, -25.6], "ωB97M(2)": [-39.8, -31.6, -25.8], "CCSD(T)": [-40.2, -31.9, -26.1]}}}}, "simulated_growth": {"about": "Simulated every 25 °C. Growth is the metal's atoms a nm² in the last cycle, and counts from 0.15. It's unlimited, as in chemical vapour deposition, if it's over 30 or if a dose of the precursor by itself still deposits over a quarter as much after 200 to 1,900 s of it, on the shared steps, which lack any traps or routes that this cycle's add. That deposit may then still be changing, by tenfold or more. What one reactant deposits otherwise is named at about that share, and etching is a net loss of the metal. Such rates assume an endless supply of gas. Self-limited growth needn't be saturated, since the cycle may clear the residues that stop a reactant by itself. A window is where growth is self-limited, the metal's share of the deposit is within 9 at.% of the film's, the precursor doesn't go on depositing with its residues, and no foreign solid is named. One is named only if it's favoured at the end of every dose (in unlimited growth, of the precursor's), among the elements and the incomplete set of compounds, nearly all binary, that were calculated. The face also has to hold over one atom a nm² of each of its foreign elements, even if only in whole ligands, so a solid may be favoured within a window too. Of several, the one that gains most for each of its atoms is named, though another may be more stable. All four functionals put every checked deposition from a halide, a carbonyl or RuO4 too far uphill, by about half of its enthalpy's mean size, so a lack of growth, or etching, may be false even where they agree.", "doubt": "The precursor's carbon has no sink in the model's main runs, so any that stays shuts the face, and limits the growth by assumption. A lack of deposition by the precursor alone, or a window's upper end, is therefore no sign that it's stable. In the other limit, if its carbon can also become graphite with no barrier, which may be too easy, the precursor alone first goes on depositing at 325 °C in rev-vdW-DF2. Only bare C atoms and chains become graphite, so any other fragments can jam the face, and delay that by over 100 K.", "rev-vdW-DF2": {"outcomes": {"50 to 625 °C": "no growth of Ru, with solid C favoured", "650 °C": "self-limited growth, with solid C favoured"}, "°C": [100, 150, 200, 250, 300, 350, 400], "Ru in a cycle": [0, 0, 0, 0, 0, 0, 0.007], "Ru from the precursor alone, with no sink for its carbon": [0, 0, 0, 0, 0, 0, 0], "Ru from the precursor alone, if its residues can form solids, and its carbon graphite, with no barrier": [0, 0, 0, 0, 0.011, 2.7, 3.6], "C left in broken ligands by its first dose": [16, 17, 17, 18, 18, 18, 18], "at_400_°C_where_the_cycles_give_no_growth": {"left_on_each_nm2": {"CCHCHC*": 4.4, "C2*": 0.11}, "most_limiting_step": "CH2CH* + H* → C2H4*, in the dose and purge of H2. Its barrier on the bare face is 0.62 eV. Made ten times faster both ways, it raises the growth a few cycles later from 0.007 to 0.043, the most of 19 tried that pile up no residue. Over the last 20 of 200 more cycles the mean growth is 0.043 with that haste, and 0.007 without."}}, "r²SCAN+rVV10": {"outcomes": {"50 to 600 °C": "no growth of Ru, with solid C favoured", "625 to 650 °C": "self-limited growth, with solid C favoured"}, "°C": [100, 150, 200, 250, 300, 350, 400], "Ru in a cycle": [0, 0, 0, 0, 0, 0.0072, 0.021], "Ru from the precursor alone, with no sink for its carbon": [0, 0, 0, 0, 0, 0, 0], "Ru from the precursor alone, if its residues can form solids, and its carbon graphite, with no barrier": [0, 0, 0, 0, 0, 0.19, 2.9], "C left in broken ligands by its first dose": [16, 17, 17, 17, 18, 18, 18], "at_400_°C_where_the_cycles_give_no_growth": {"left_on_each_nm2": {"CCHCHC*": 4.3, "C*": 0.093, "C2*": 0.068}, "most_limiting_step": "CH2CH* + H* → C2H4*, in the dose and purge of H2. Its barrier on the bare face is 0.69 eV. Made ten times faster both ways, it raises the growth a few cycles later from 0.021 to 0.067, the most of 20 tried that pile up no residue. Over the last 20 of 200 more cycles the mean growth is 0.067 with that haste, and 0.021 without."}}, "optB88-vdW": {"outcomes": {"50 to 575 °C": "no growth of Ru, with solid C favoured", "600 to 650 °C": "self-limited growth, with solid C favoured"}, "°C": [100, 150, 200, 250, 300, 350, 400], "Ru in a cycle": [0, 0, 0, 0, 0, 0.0062, 0.012], "Ru from the precursor alone, with no sink for its carbon": [0, 0, 0, 0, 0, 0, 0], "Ru from the precursor alone, if its residues can form solids, and its carbon graphite, with no barrier": [0, 0, 0, 0, 0, 2.7, 5.4], "C left in broken ligands by its first dose": [16, 16, 18, 18, 18, 18, 18], "at_400_°C_where_the_cycles_give_no_growth": {"left_on_each_nm2": {"CCHCHC*": 4.3, "C2*": 0.1}, "most_limiting_step": "CH2CH* + H* → C2H4*, in the dose and purge of H2. Its barrier on the bare face is 0.62 eV. Made ten times faster both ways, it raises the growth a few cycles later from 0.012 to 0.054, the most of 19 tried that pile up no residue. Over the last 20 of 200 more cycles the mean growth is 0.054 with that haste, and 0.012 without."}}, "RPBE": {"outcomes": {"50 to 650 °C": "no growth of Ru"}, "°C": [100, 150, 200, 250, 300, 350, 400], "Ru in a cycle": [0, 0, 0, 0, 0, 0, 0], "Ru from the precursor alone, with no sink for its carbon": [0, 0, 0, 0, 0, 0, 0], "Ru from the precursor alone, if its residues can form solids, and its carbon graphite, with no barrier": [0, 0, 0, 0, 0, 0, 0], "C left in broken ligands by its first dose": [0, 0, 0, 0, 0, 0, 0], "at_400_°C_where_the_cycles_give_no_growth": {"left_on_each_nm2": {"C*": 0.35}}}, "rev-vdW-DF2, if every adsorbate crowds every other": {"50 to 625 °C": "no growth of Ru, with solid C favoured", "650 °C": "self-limited growth, with solid C favoured"}}, "one_simulated_cycle": {"about": "Cycle 6 of rev-vdW-DF2's simulation at 650 °C, on each nm². Only the largest amounts are given.", "doses": [{"dose": "RuCp2", "gases_given_off_less_taken_up": {"H2(g)": 0.73, "C2H2(g)": 0.26, "RuCp2(g)": -0.25}, "left_after_its_purge": {"C2*": 7.0, "C*": 0.31, "CCHCHC*": 0.26}}, {"dose": "H2", "gases_given_off_less_taken_up": {"H2(g)": -1.1, "C2H2(g)": 0.73, "C2H4(g)": 0.2, "CH4(g)": 0.11, "CH3(g)": 0.014}, "left_after_its_purge": {"C2*": 5.9, "C*": 1.5}}]}, "simulated_window_up_to_400_°C": {"rev-vdW-DF2": "none", "r²SCAN+rVV10": "none", "optB88-vdW": "none", "RPBE": "none", "agreement": "No functional has one.", "rev-vdW-DF2, if every adsorbate crowds every other": "none"}}